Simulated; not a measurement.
{"formula": "InI", "space_group": "Cmcm", "property": "relaxed structure and ground state", "method": {"name": "vdW-DF2", "program": "VASP 6.6.1", "in_general": "The crystal is relaxed with density functional theory in VASP, a plane-wave PAW code, using vdW-DF2, a nonlocal van der Waals functional, with spin. DFT starts from a learned potential's guess (PET-MAD or PET-OMat) where that lies near the starting structure, and from the starting structure too where the guess goes far. A few collinear magnetic orders are tried wherever a moment survives, and the relaxation keeps the starting symmetry unless such an order lowers it. All this is at 0 K, for perfectly ordered crystals, without zero-point energy, spin–orbit coupling or a Hubbard U. VASP gives the energies, forces and stresses, and our own optimiser moves the atoms and the cell, with the stress corrected for the finite cutoff.", "caveats": ["Spin–orbit coupling, which is left out, may narrow this gap. In our tests on 207 iodides, pooled over methods from PBE and r²SCAN to hybrids and G₀W₀, it took 0.2 eV off the gap in the median, and up to 0.5."]}, "values": {"volume_Å3_per_atom": 45.2, "density_g_per_cm3": 4.44, "formation_energy_eV_per_atom": -0.685, "band_gap_eV": 1.76, "least_direct_gap_eV": 1.76, "magnetic_order": "none"}, "structure": {"cell": {"a": 4.953, "b": 13.848, "c": 5.272}, "sites": [["In", "4c", 0, 0.1171, 0.25], ["I", "4c", 0, 0.3614, 0.25]], "relaxed_in": "vdW-DF2", "starting_structure": "a measured one from the Crystallography Open Database", "before_relaxation": {"space_group": "Cmcm", "cell": {"a": 4.763, "b": 12.781, "c": 4.909}, "sites": [["In", "4c", 0, 0.1014, 0.25], ["I", "4c", 0, 0.3557, 0.25]]}}, "measured": ["Measured at an unlisted temperature: a = 4.763 Å, b = 12.781 Å and c = 4.909 Å (Meyer and Staffel, Zeitschrift für anorganische und allgemeine Chemie 574, 114, 1989; COD 1541230). The relaxed volume is 21.0% larger. In the measured cell, the relaxed fractional coordinates put every atom within 0.21 Å of its measured place."], "notes_on_the_results": {"notes": ["Relaxed InI: space group Cmcm, 4 atoms in the primitive cell, 45.20 Å³ per atom, 4.44 g/cm³", "Neighbours: In has 5 I (1 at 3.38 and 4 at 3.63 Å) [2 more I at 4.32 Å]. I has 5 In (1 at 3.38 and 4 at 3.63 Å).", "The strongest bonds, judged by their lengths, form layers, and the shortest contact between those is In–In at 4.18 Å.", "Formation energy: −0.685 eV per atom, from tetragonal In (space group I4/mmm) and solid I₂ (space group Cmce).", "Magnetism: no moments survive from a start with parallel spins.", "Band gap (vdW-DF2): 1.76 eV, direct, at a point near k = (0, 1, 0.42). Spin–orbit coupling, which is left out, may narrow this gap. In our tests on 207 iodides, pooled over methods from PBE and r²SCAN to hybrids and G₀W₀, it took 0.2 eV off the gap in the median, and up to 0.5. Here k is in the reciprocal axes of the conventional cell."]}, "run_times": {"this_calculation": ["VASP, vdW-DF2 single point (4 atoms, 36 k-points, spin-polarised, light settings): 34 s on 16 vCPUs (AMD EPYC).", "The learned potential PET-OMat, finite-difference Hessian to precondition DFT's relaxation, 3 runs (4 atoms): 8 to 9 s each on 4 vCPUs (Intel Xeon), summing to 25 s.", "VASP, vdW-DF2 relaxation, 3 runs (4 atoms): from 61 s (36 k-points, 3 steps) to 2.1 min (36 k-points, 7 steps) on 16 vCPUs, summing to 5.1 min.", "VASP, vdW-DF2 single point with band energies (4 atoms, 75 k-points, bands at 136 k-points): 90 s on 16 vCPUs (AMD EPYC).", "Together these used 1.9 vCPU-hours."]}}